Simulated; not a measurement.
{"formula": "TlAgSbBr6", "space_group": "P-31c", "property": "orbital make-up of the electronic states", "method": {"name": "r²SCAN+rVV10, with Löwdin's projections of the states", "program": "our DFT code", "known_error": "In our tests on 61 crystals, our DFT code and VASP agreed within 0.05 eV on a centre and 1 point on a share nine times in ten, but another choice of orbitals often changes a share by 10 to 60% of itself, and typically moves a centre by 0.1 eV, or by 0.3 for an early metal's d and 0.7 for a metal's p."}, "notes": ["Our DFT code projects the states on free atoms' orbitals, made orthogonal by Löwdin's method, and our own script averages over energy, so counts and shares are approximate.", "A shell's centre is the mean energy of the middle 80% of its filled states, over all its element's atoms, and its marks are the means around their 10% and 90% points. Its count includes its share of the bonds, so a formally empty shell has one too.", "Energies are from the Fermi level, and states are counted down to −12 eV, or −17 for Tl 6s, Tl 6p, Sb 5s, Sb 5p and Br 4p. A shell may have gaps between its marks, so its centre is a mean and needn't be a level. Weight in a distant band can pull a mark far out, and the centre too.", "Densities of states are of both spins, and are converged to about 5%, except beside narrow peaks and in dips. Those at the Fermi level are averaged over about 0.1 eV, so beside a steep edge they take in its tail.", "The rest of the states lies in shells that aren't named, such as most elements' outer s, or in no orbital, as between the atoms. Most metals' empty p shells aren't projected on, so their neighbours' counts and shares take in part of that weight.", "These states are calculated without spin–orbit coupling, which would split Br 4p, Sb 5p and Tl 6p."], "caution": "The crystal's structure or ground state is in some doubt; see the notes after the results.", "structure": {"cell": {"a": 7.081, "c": 13.361}, "sites": [["Tl", "2b", 0, 0, 0], ["Ag", "2c", "1/3", "2/3", 0.25], ["Sb", "2d", "2/3", "1/3", 0.25], ["Br", "12i", 0.004, 0.3539, 0.6309]], "relaxed_in": "r²SCAN+rVV10", "starting_structure": "a calculated one from the Alexandria database"}, "values": {"filled_shells": {"Tl 6s": {"electrons_per_atom": 1.7, "centre_eV": -4.31, "lower_mark_eV": -6.1, "upper_mark_eV": -0.6}, "Tl 6p": {"electrons_per_atom": 1.0, "centre_eV": null, "lower_mark_eV": null, "upper_mark_eV": -1.3}, "Ag 4d": {"electrons_per_atom": 9.8, "centre_eV": -2.63, "lower_mark_eV": -3.8, "upper_mark_eV": -0.9}, "Sb 5s": {"electrons_per_atom": 1.9, "centre_eV": -8.11, "lower_mark_eV": -12.3, "upper_mark_eV": -0.6}, "Sb 5p": {"electrons_per_atom": 2.2, "centre_eV": null, "lower_mark_eV": null, "upper_mark_eV": -2.9}, "Br 4p": {"electrons_per_atom": 5.3, "centre_eV": -2.43, "lower_mark_eV": -4.4, "upper_mark_eV": -0.9}}, "states_at_the_fermi_level_per_eV_per_atom": 0.49, "mean_states_per_eV_per_atom_in_ranges_from_the_fermi_level": {"−1.5 to 0 eV": 0.77, "−0.3 to 0 eV": 0.35, "0 to 0.3 eV": 0.34, "0 to 1.5 eV": 0.073}, "shares_at_the_fermi_level_percent": {"Br 4p": 60, "Tl 6s": 20, "Ag 4d": 12, "Sb 5s": 4, "Sb 5p": 2, "Tl 6p": 1, "the rest": 2}, "states_at_the_fermi_level_per_eV_per_atom_of_its_element": {"Tl 6s": 0.88, "Tl 6p": 0.034, "Ag 4d": 0.52, "Sb 5s": 0.18, "Sb 5p": 0.075, "Br 4p": 0.45}}, "ground_state": {"method": "r²SCAN+rVV10", "program": "our DFT code", "energy_above_hull_meV_per_atom": 55, "magnetic_order": "none"}, "notes_on_the_results": {"notes": ["Part of Tl 6p lies far down, among the s bands, which pull its lower mark down to −14.9 eV, and can pull its centre too, which comes out at −5.77 eV, so neither is given as a value.", "Part of Sb 5p lies far down, among the s bands, which pull its lower mark down to −13.6 eV, and can pull its centre too, which comes out at −5.02 eV, so neither is given as a value.", "Within 1.5 eV of the Fermi level the density of states, per eV and atom and averaged over about 0.1 eV, is highest (1.53) at the lower end of that range. Within 1.5 eV of the Fermi level it is lowest (0.000) at the upper end of that range.", "The remaining notes are on the crystal's structure and ground state.", "In our runs, under 1% of the halogen-rich crystals that began from a measured structure were metals without moments. So the real crystal may distort, split its valences or take moments, and have a gap, though HSE06 seldom opened one in such a metal's own structure."]}, "run_times": {"this_property": ["Our DFT code, r²SCAN+rVV10 single point with density of states (18 atoms, 108 k-points, 605-point k-mesh for the density of states): 77 s on 16 vCPUs (Intel Xeon)."]}}